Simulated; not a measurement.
{"formula": "Rb2HfSe3", "space_group": "Cmcm", "property": "relaxed structure and formation energy", "method": {"name": "r²SCAN+rVV10", "program": "dft", "known_error": "On compounds with a large volume per atom in our tests, it missed measured formation enthalpies by 0.06 eV per atom and volumes by 1.7% on average. Its competing phases and elements may have used any of our builds. Put on one zero, their energies agreed within 0.13 meV per atom in nine of ten, but about one magnetic run in fifty ended in another state."}, "notes": ["A learned potential took the relaxation's first steps, and DFT finished it. No distortion of lower symmetry was looked for, except any that an order of spins or orbitals brings, so the crystal may be unstable against one.", "The values with spin–orbit coupling rest on a further run, with no atom moved. All the others leave it out.", "The hull is built from a list of measured and predicted phases of these elements, in the same method. Most of those were relaxed by a learned potential and then loosely by DFT, which in a few left the potential's cell as it was.", "In our tests the cohesive energies of 22 transition metals missed by 0.4 eV per atom on average, and a compound carries its elements' errors in proportion.", "A label such as Se1 counts that element's sites, in the structure's order.", "The formation energy is relative to bcc Rb, hcp Hf and trigonal Se.", "The gap in r²SCAN+rVV10 is typically 20 to 30% too narrow, by our tests."], "structure": {"cell": {"a": 12.499, "b": 9.117, "c": 7.063}, "sites": [["Rb", "8g", 0.1553, 0.1664, 0.25], ["Hf", "4c", 0, 0.584, 0.25], ["Se", "4c", 0, 0.8533, 0.25], ["Se", "8e", 0.3566, 0, 0]], "relaxed_in": "r²SCAN+rVV10", "before_relaxation": {"source": "a calculated one, made by putting other elements into a structure from the Materials Project or the Crystallography Open Database and relaxing it with the learned potential PET-OMat", "space_group": "Cmcm", "cell": {"a": 13.121, "b": 9.17, "c": 7.136}, "sites": [["Rb", "8g", 0.1578, 0.1609, 0.25], ["Hf", "4c", 0, 0.5838, 0.25], ["Se", "4c", 0, 0.8527, 0.25], ["Se", "8e", 0.3621, 0, 0]]}}, "values": {"formation_energy_eV_per_atom": -1.568, "energy_above_hull_meV_per_atom": 0, "cohesive_energy_eV_per_atom": 4.31, "band_gap_eV": 1.81, "gap_is_direct": true, "least_direct_gap_eV": 1.81, "density_g_per_cm3": 4.84, "volume_Å3_per_atom": 33.54, "magnetic_order": "none", "formation_energy_with_spin_orbit_eV_per_atom": -1.567, "band_gap_with_spin_orbit_eV": 1.79, "least_direct_gap_with_spin_orbit_eV": 1.79, "dimensions_of_bonding": 3, "is_polar": false, "nearest_neighbours_Å": {"Hf–Se": 2.45, "Rb–Se": 3.43}, "neighbours": {"Rb": "7 Se (5 at 3.43 to 3.52 and 2 at 4.03 Å) and 1 Rb at 3.88 Å [1 more Se at 4.63 Å]", "Hf": "5 Se (1 at 2.45 and 4 at 2.63 Å) [HfSe₅ square pyramid]", "Se1": "1 Hf at 2.45 Å and 6 Rb (2 at 3.45 and 4 at 4.03 Å)", "Se2": "2 Hf at 2.63 Å (94° apart) and 4 Rb (2 at 3.43 and 2 at 3.52 Å)"}, "shortest_distances_of_other_pairs_Å": {"Hf–Hf": 3.85}, "lowest_mixture_of_other_formulas": [{"formula": "Rb4HfSe4", "space_group": "P4_2/nmc", "share_of_atoms": 0.75, "formation_energy_eV_per_atom": -1.502, "structure_is_from": "Alexandria"}, {"formula": "HfSe2", "space_group": "P-3m1", "share_of_atoms": 0.25, "formation_energy_eV_per_atom": -1.545, "structure_is_from": "the Materials Project"}], "energy_above_that_mixture_meV_per_atom": -55}, "notes_on_the_results": {"notes": ["Through its 5 Se, Hf shares edges with 2 Hf. That count leaves out Rb.", "Another structure of this formula, one from Alexandria in space group Pnma, lies 1 meV per atom below the crystal, which counts as a tie, and has nearly the same volume.", "No moments survive from a start with parallel spins.", "The band gap is direct, at the zone-boundary point k = (1, 0, 0). Here k is in the reciprocal axes of the conventional cell."]}, "run_times": {"relaxation_and_ground_state": ["The learned potential PET-MAD, first guess at the structure, which DFT may not use (12 atoms): 18 s on 4 vCPUs (AMD EPYC).", "r²SCAN+rVV10 single point, 3 runs (12 atoms): from 10 s (3×3×3 k-mesh) to 20 s (24 k-points, spin-polarised) on 4 vCPUs, summing to 42 s.", "r²SCAN+rVV10 relaxation (12 atoms, 24 k-points, 5 steps): 4 s on one H100 GPU.", "r²SCAN+rVV10 single point with band energies (12 atoms, 24 k-points, bands at 58 k-points): 7 s on 16 vCPUs (AMD EPYC).", "r²SCAN+rVV10 single point with band energies (12 atoms, 24 k-points, bands at 4 k-points): 6 s on 4 vCPUs (AMD EPYC 9R45).", "r²SCAN+rVV10+SOC single point with band energies (12 atoms, 3×3×3 k-mesh, bands at 10 k-points): 27 s on 4 vCPUs (AMD EPYC 9R45).", "Together these used 8.1 vCPU-minutes and 4 s of an H100."]}}